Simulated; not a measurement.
{"formula": "Hf2Co3Ga", "space_group": "P6_3/mmc", "property": "Bader charges", "method": {"name": "r²SCAN, with Bader's analysis of the density", "program": "our DFT code", "known_error": "In our tests on over 100 crystals, our DFT code's and VASP's mean charges of an element differed by 0.01 e in the median, and by about 0.3 e at most, in perchlorates, where our DFT code's match a calculation with all the electrons."}, "notes": ["A Bader charge is not an oxidation state: in a salt it's usually smaller, and in an alloy it also counts how the atoms share the space.", "Our own script averages the atoms' charges, and gives any maximum of the density on a bond between two like atoms of a non-metal or metalloid to those atoms.", "Electrons between the atoms, as in an electride, count as an atom's unless the density has a maximum there.", "The values leave out spin–orbit coupling.", "The remaining notes are on the crystal's structure and ground state.", "r²SCAN puts the magnetic metals Cr, Fe and Co too low in energy beside many of their compounds, so one that has been made can seem unstable, most of all where that element is among its competing phases.", "r²SCAN can give a metal moments that are too large, or that the real one lacks, and can choose the wrong order."], "values": {"mean_charges_e": {"Hf": 1.39, "Co": -0.71, "Ga": -0.66}, "mean_basin_volumes_Å3": {"Hf": 14.0, "Co": 14.1, "Ga": 15.4}}, "structure": {"cell": {"a": 4.928, "c": 8.146}, "sites": [["Hf", "4f", "1/3", "2/3", 0.0703], ["Co", "6h", 0.8262, 0.6524, 0.25], ["Ga", "2a", 0, 0, 0]], "relaxed_in": "r²SCAN", "starting_structure": "a calculated one from the Alexandria database"}, "ground_state": {"method": "r²SCAN", "program": "our DFT code", "energy_above_hull_meV_per_atom": 74, "magnetic_order": "antiferromagnetic"}, "run_times": {"this_property": ["Our DFT code, r²SCAN single point with Bader charges (12 atoms, 600 k-points, spin-polarised): 66 s on 16 vCPUs (AMD EPYC)."]}}